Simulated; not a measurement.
{"formula": "Cs2RbHoF6", "space_group": "P2_1/c", "property": "relaxed structure and formation energy", "method": {"name": "r²SCAN", "program": "our DFT code", "known_error": "On compounds of trivalent lanthanides with 4f in the core in our tests, it missed measured volumes by 1.5% and five formation enthalpies by 0.1 eV per atom on average. Its competing phases and elements may have used any of our builds. Put on one zero, their energies agreed within 0.13 meV per atom in nine of ten, but about one magnetic run in fifty ended in another state."}, "notes": ["A learned potential took the relaxation's first steps, and DFT finished it. No distortion of lower symmetry was looked for, except any that an order of spins or orbitals brings, so the crystal may be unstable against one.", "The hull is built from a list of measured and predicted phases of these elements, in the same method. Most of those were relaxed by a learned potential and then loosely by DFT, which in a few left the potential's cell as it was.", "A label such as F1 counts that element's sites, in the structure's order.", "The formation energy is relative to bcc Cs, bcc Rb, hcp Ho (taken without spin, though weak 5d moments would lower that metal by about 20 meV per atom in r²SCAN with 4f frozen) and F₂ molecules.", "Ho is calculated as trivalent, with its 4f electrons held in the core, so their moment and levels are left out. Its PAW file is pslibrary's, regenerated with an added f projector that was set by agreement with VASP.", "Holding 4f in the core leaves false steps in formation energy from one lanthanide to the next. The energy above the hull mostly cancels these steps. A frozen 4f shell overstates the lanthanides' contraction. In our r²SCAN tests against measured cells, insulators' volumes were typically 2% too large with Pr or Nd and 1 to 2% too small with Dy to Tm, against 0.5% too large with Y, La or Lu.", "The gap in r²SCAN is usually too narrow, but the 4f levels that are left out, above all Pr's and Tb's, can really lie inside a wide gap, and make the real one narrower still."], "caution": "Some of these results are doubtful; see the notes after them.", "values": {"formation_energy_eV_per_atom": -3.601, "energy_above_hull_meV_per_atom": 0, "band_gap_eV": 7.3, "gap_is_direct": false, "least_direct_gap_eV": 7.35, "density_g_per_cm3": 4.73, "volume_Å3_per_atom": 22.13, "magnetic_order_without_4f_moments": "none", "dimensions_of_bonding": 3, "is_polar": false, "nearest_neighbours_Å": {"Ho–F": 2.16, "Rb–F": 2.72, "Cs–F": 3.01}, "neighbours": {"Cs": "12 F at 3.01 to 4.01 Å", "Rb": "6 F (2 at 2.72, 2 at 2.73 and 2 at 2.75 Å) [RbF₆ octahedron]", "Ho": "6 F at 2.16 Å [HoF₆ octahedron]", "F1": "1 Ho at 2.16 Å, 1 Rb at 2.73 Å and 4 Cs (2 at 3.01 to 3.13 and 2 at 3.77 to 3.84 Å)", "F2": "1 Ho at 2.16 Å, 1 Rb at 2.72 Å and 3 Cs (1 at 3.04, 1 at 3.27 and 1 at 3.43 Å)", "F3": "1 Ho at 2.16 Å, 1 Rb at 2.75 Å and 3 Cs (1 at 3.01, 1 at 3.26 and 1 at 3.42 Å)"}, "lowest_mixture_of_other_formulas": [{"formula": "Cs3HoF6", "space_group": "C2/m", "share_of_atoms": 0.667, "formation_energy_eV_per_atom": -3.586, "structure_is_from": "Alexandria"}, {"formula": "Rb3HoF6", "space_group": "P2_1/c", "share_of_atoms": 0.333, "formation_energy_eV_per_atom": -3.583, "structure_is_from": "Alexandria"}], "energy_above_that_mixture_meV_per_atom": -16}, "structure": {"cell": {"a": 6.793, "b": 6.802, "c": 11.712, "beta": 125.14}, "sites": [["Cs", "4e", 0.2565, 0.0269, 0.7502], ["Rb", "2a", 0, 0, 0], ["Ho", "2d", 0.5, 0, 0.5], ["F", "4e", 0.2121, 0.0213, 0.2806], ["F", "4e", 0.2845, 0.6919, 0.0334], ["F", "4e", 0.3532, 0.2492, 0.0405]], "relaxed_in": "r²SCAN", "before_relaxation": {"source": "a calculated one from the Alexandria database", "space_group": "P2_1/c", "cell": {"a": 6.877, "b": 6.924, "c": 11.891, "beta": 125.14}, "sites": [["Cs", "4e", 0.2574, 0.0302, 0.75], ["Rb", "2a", 0, 0, 0], ["Ho", "2d", 0.5, 0, 0.5], ["F", "4e", 0.2085, 0.025, 0.2822], ["F", "4e", 0.2841, 0.6868, 0.0354], ["F", "4e", 0.3616, 0.2478, 0.0435]]}}, "notes_on_the_results": {"notes": ["Learned potentials relaxed some other structures of this formula and put them higher, and DFT didn't calculate them, so one may still be lower. The nearest is in space group Fm-3m, and is estimated to lie about 10 meV per atom higher.", "The relaxed crystal is itself among the listed phases, one from Alexandria.", "No moments survive from a start with parallel spins.", "The band gap is indirect, from the zone-boundary point k = (0.5, 0, 0) to Γ. The least direct gap lies at Γ. Here k is in the reciprocal axes of the conventional cell."]}, "run_times": {"relaxation_and_ground_state": ["The learned potential PET-OMat, first guess at the structure, which DFT may not use (20 atoms): 9 s on 4 vCPUs (AMD EPYC).", "Our DFT code, r²SCAN single point (20 atoms, 24 k-points, spin-polarised): 25 s on 4 vCPUs (Intel Xeon).", "Our DFT code, r²SCAN single point (20 atoms, 96 k-points): 16 s on 16 vCPUs (Intel Xeon).", "Our DFT code, r²SCAN relaxation (20 atoms, 24 k-points, 5 steps): 11 s on 16 vCPUs (Intel Xeon).", "Our DFT code, r²SCAN single point with band energies (20 atoms, 24 k-points, bands at 65 k-points): 15 s on 16 vCPUs (Intel Xeon).", "Our DFT code, r²SCAN single point with band energies (20 atoms, 24 k-points, bands at 10 k-points): 23 s on 4 vCPUs (Intel Xeon).", "Together these used 15 vCPU-minutes."]}}